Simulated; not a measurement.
{"material": "amorphous Si₀.₈B₀.₂O₁.₉ on InGaAs₂", "family": "amorphous insulators on silicon, germanium and other cubic channels", "design": {"channel": "InGaAs2", "host": "Si", "guest": "B", "share": 0.2, "nitrogen": 0}, "what": "one periodic stack of amorphous Si₀.₈B₀.₂O₁.₉ and InGaAs₂(001), with two interfaces", "formula": "Ga24In24As40B12O126Si48", "method": "A stack is periodic, with two abrupt interfaces on InGaAs₂(001), and has no native oxide, interlayer, hydrogen or fixed charge. Both of the channel's faces end in Ga and In. The insulator has just enough extra anions to take the electrons of the faces' cut bonds. The channel is an unstrained, ordered cell of eight atoms, and not a random alloy. The insulator was melted and quenched between the faces by the learned potential PET-MAD, with every mass set to 25 u, under restraints that keep the channel whole, its back bonds free of anions, the anions apart and the film unpolarised. Then r²SCAN relaxed it for up to about eight steps at one k-point, with the channel's inner planes held, and lined up the two sides by the potentials at their atoms. The insulator's edges are medians over 6 cells of the glass alone, which PET-MAD quenched and r²SCAN relaxed. They are from PBE0 with 1/ε∞ of exact exchange, in one snapshot of PET-MAD's zero-point and 300 K vibrations. The channel's edges are HSE06's at r²SCAN's lattice, with the valence edge raised as spin–orbit coupling raises r²SCAN's. The code is our DFT code, but for the channel's lattice and spin–orbit shift and the glass's ε∞, which are VASP's.", "check_against_measurements": {"summary": "This method failed its check, against internal photoemission from one group on 12 channels and photoemission from seven groups on silicon. Between channels, a change in the insulator's conduction edge over the channel's valence edge was 0.68 eV off (root mean square), where 0.5 was allowed and predicting no change gives 0.70. A change of insulator was 0.69 eV off for electrons, against 0.64, and 0.87 for holes, against 0.92. Without silica, both were about twice as far off as predicting no change. Against internal photoemission, the conduction edges of insulators other than silica lay 0.5 eV too low on silicon, on average, and 0.5 eV too high on germanium. Barriers for holes were 0.7 eV too high on average, and Al₂O₃'s and HfO₂'s on silicon 0.9 to 2.3 eV too high. Nine of the alloy channels weren't compared, SiGe among them. The channel's gap, which the barrier for electrons subtracts, is unchecked, as are the density, the permittivity and the bonds.", "properties": {}}, "caveats": ["The potential feels no long-range field, and it sets where the ions near the interface end up, and so the interface's dipole. Melting eight pairs again in r²SCAN moved their mean barriers by up to 0.7 eV, and the standard errors leave that out.", "A stack has a gap if r²SCAN gives it over 0.3 eV at its one k-point. The others are averaged in, and the mean is unsound if they are the majority.", "By our own rule, a cell is partly crystallised if its cations' strongest Bragg peak is over half a perfect crystal's. Glassy ones have 0.15 to 0.4 of it, and some lie between.", "The hybrid's gaps of these glasses can miss those of real films by about 2 eV either way. Silica's is 9.9 eV against a measured 8.9 (Afanas'ev and Stesmans, 2000)."], "this_stack": {"electron_barrier_ev": 4.678, "hole_barrier_ev": 4.922, "r2scan_gap_at_one_k_point_ev": 1.572}, "mean_of_all_stacks": {"electron_barrier_ev": 4.721, "hole_barrier_ev": 4.878, "percent_with_a_gap": 90.0}, "partly_crystallised": false, "strongest_bragg_peak_of_the_cations": 0.142, "mean_atom_of_the_channel_faces": {"bonds_to_insulator_anions": 2.125, "bonds_to_insulator_cations": 0.125, "bonds_along_the_face": 0.0, "share_with_under_four_bonds": 0.0}, "largest_force_left_ev_angstrom": 0.067, "quench_ps": 13.8, "structure_from_learned_potential": {"lattice_angstrom": [[11.782, 0.0, 0.0], [0.0, 11.782, 0.0], [0.0, 0.0, 33.32]], "sites_fractional": [["Ga", 0.029, 0.054, 0.4395], ["In", 0.2411, 0.2458, 0.4369], ["Ga", 0.9798, 0.4837, 0.4411], ["In", 0.2574, 0.7643, 0.4424], ["Ga", 0.4925, 0.9965, 0.4435], ["In", 0.7825, 0.2723, 0.4411], ["Ga", 0.5409, 0.5258, 0.4375], ["In", 0.7757, 0.7565, 0.4328], ["As", 0.1152, 0.3816, 0.3965], ["As", 0.3978, 0.134, 0.398], ["As", 0.1081, 0.8776, 0.401], ["As", 0.3914, 0.6315, 0.3993], ["As", 0.6248, 0.3738, 0.3975], ["As", 0.8888, 0.1341, 0.393], ["As", 0.6174, 0.8803, 0.3985], ["As", 0.8988, 0.6221, 0.3931], ["Ga", 0.0054, 0.2559, 0.351], ["In", 0.252, 0.0018, 0.3572], ["Ga", 0.0079, 0.7552, 0.3526], ["In", 0.2556, 0.5061, 0.3542], ["Ga", 0.5058, 0.2544, 0.353], ["In", 0.7508, 0.0035, 0.353], ["Ga", 0.5031, 0.7543, 0.3534], ["In", 0.7533, 0.5019, 0.3525], ["As", 0.1151, 0.125, 0.3094], ["As", 0.385, 0.375, 0.3094], ["As", 0.1151, 0.625, 0.3094], ["As", 0.385, 0.875, 0.3094], ["As", 0.6151, 0.125, 0.3094], ["As", 0.885, 0.375, 0.3094], ["As", 0.6151, 0.625, 0.3094], ["As", 0.885, 0.875, 0.3094], ["Ga", 0.0, 0.0, 0.2652], ["In", 0.25, 0.25, 0.2652], ["Ga", 0.0, 0.5, 0.2652], ["In", 0.25, 0.75, 0.2652], ["Ga", 0.5, 0.0, 0.2652], ["In", 0.75, 0.25, 0.2652], ["Ga", 0.5, 0.5, 0.2652], ["In", 0.75, 0.75, 0.2652], ["As", 0.1151, 0.375, 0.221], ["As", 0.385, 0.125, 0.221], ["As", 0.1151, 0.875, 0.221], ["As", 0.385, 0.625, 0.221], ["As", 0.6151, 0.375, 0.221], ["As", 0.885, 0.125, 0.221], ["As", 0.6151, 0.875, 0.221], ["As", 0.885, 0.625, 0.221], ["Ga", 0.0, 0.25, 0.1768], ["In", 0.25, 0.0, 0.1768], ["Ga", 0.0, 0.75, 0.1768], ["In", 0.25, 0.5, 0.1768], ["Ga", 0.5, 0.25, 0.1768], ["In", 0.75, 0.0, 0.1768], ["Ga", 0.5, 0.75, 0.1768], ["In", 0.75, 0.5, 0.1768], ["As", 0.1151, 0.125, 0.1326], ["As", 0.385, 0.375, 0.1326], ["As", 0.1151, 0.625, 0.1326], ["As", 0.385, 0.875, 0.1326], ["As", 0.6151, 0.125, 0.1326], ["As", 0.885, 0.375, 0.1326], ["As", 0.6151, 0.625, 0.1326], ["As", 0.885, 0.875, 0.1326], ["Ga", 0.9996, 0.9966, 0.0897], ["In", 0.2382, 0.2626, 0.0877], ["Ga", 0.9965, 0.503, 0.0906], ["In", 0.2517, 0.7513, 0.0863], ["Ga", 0.4917, 0.0029, 0.0907], ["In", 0.7414, 0.261, 0.0889], ["Ga", 0.4915, 0.5068, 0.0878], ["In", 0.7461, 0.7568, 0.0882], ["As", 0.1119, 0.4, 0.0432], ["As", 0.3617, 0.1172, 0.0455], ["As", 0.1094, 0.8731, 0.0412], ["As", 0.3879, 0.6373, 0.0386], ["As", 0.6177, 0.4, 0.0441], ["As", 0.8777, 0.1212, 0.0515], ["As", 0.6038, 0.8835, 0.0481], ["As", 0.8815, 0.6227, 0.0467], ["Ga", 0.9856, 0.2582, 0.0138], ["In", 0.2317, 0.9984, 0.9925], ["Ga", 0.9938, 0.7375, 0.9997], ["In", 0.2296, 0.5418, 0.9925], ["Ga", 0.4998, 0.2473, 0.0199], ["In", 0.7229, 0.0277, 0.0069], ["Ga", 0.5429, 0.7455, 0.994], ["In", 0.7339, 0.5619, 0.9917], ["O", 0.0517, 0.5422, 0.4848], ["O", 0.101, 0.0121, 0.8091], ["O", 0.9427, 0.5794, 0.8192], ["O", 0.6077, 0.6197, 0.6962], ["Si", 0.6636, 0.1634, 0.6104], ["Si", 0.3516, 0.5579, 0.7314], ["Si", 0.355, 0.105, 0.7568], ["O", 0.8827, 0.9968, 0.804], ["O", 0.1367, 0.2405, 0.6734], ["O", 0.7887, 0.9725, 0.6531], ["O", 0.3894, 0.7926, 0.8923], ["O", 0.0216, 0.4975, 0.6318], ["B", 0.5824, 0.9158, 0.8306], ["O", 0.46, 0.2849, 0.9552], ["O", 0.7445, 0.93, 0.9579], ["O", 0.8074, 0.8026, 0.5634], ["O", 0.2162, 0.4371, 0.8356], ["Si", 0.362, 0.7369, 0.5256], ["Si", 0.5913, 0.6297, 0.7449], ["Si", 0.6, 0.1143, 0.8627], ["Si", 0.9504, 0.2584, 0.8817], ["O", 0.5282, 0.3842, 0.654], ["O", 0.0046, 0.8932, 0.6672], ["Si", 0.34, 0.8717, 0.7107], ["O", 0.7599, 0.3989, 0.7216], ["B", 0.7414, 0.6209, 0.8798], ["Si", 0.6976, 0.901, 0.6789], ["O", 0.1684, 0.4366, 0.6833], ["O", 0.5228, 0.4599, 0.4865], ["O", 0.6055, 0.3339, 0.777], ["O", 0.897, 0.1757, 0.5557], ["Si", 0.2889, 0.3212, 0.8411], ["Si", 0.1826, 0.7076, 0.6891], ["Si", 0.1325, 0.1687, 0.94], ["O", 0.8177, 0.5649, 0.6832], ["O", 0.3537, 0.9243, 0.4622], ["O", 0.8709, 0.4001, 0.4636], ["Si", 0.8646, 0.0873, 0.654], ["O", 0.2706, 0.4795, 0.5541], ["Si", 0.1251, 0.7118, 0.9161], ["O", 0.2975, 0.0922, 0.6555], ["O", 0.5454, 0.9894, 0.8598], ["Si", 0.7643, 0.4633, 0.579], ["Si", 0.5784, 0.4838, 0.5293], ["O", 0.669, 0.5443, 0.7704], ["O", 0.1349, 0.0303, 0.935], ["O", 0.243, 0.9549, 0.5964], ["O", 0.0624, 0.2487, 0.9101], ["B", 0.3898, 0.8494, 0.9288], ["O", 0.614, 0.2864, 0.6015], ["O", 0.3445, 0.8761, 0.6625], ["O", 0.7777, 0.519, 0.8652], ["Si", 0.3132, 0.9562, 0.5083], ["O", 0.796, 0.7223, 0.8723], ["O", 0.4524, 0.9874, 0.6085], ["O", 0.8277, 0.4922, 0.9467], ["Si", 0.036, 0.8133, 0.6292], ["O", 0.6562, 0.1011, 0.5661], ["O", 0.6678, 0.3421, 0.9465], ["O", 0.354, 0.6171, 0.8392], ["O", 0.6479, 0.6246, 0.9039], ["O", 0.2814, 0.4236, 0.953], ["Si", 0.7901, 0.8525, 0.519], ["Si", 0.214, 0.1376, 0.6905], ["O", 0.8647, 0.8048, 0.4826], ["O", 0.0277, 0.673, 0.8846], ["O", 0.6426, 0.6449, 0.4565], ["O", 0.4622, 0.7136, 0.4923], ["O", 0.7392, 0.1839, 0.4997], ["O", 0.6426, 0.9473, 0.7212], ["O", 0.9509, 0.4333, 0.704], ["Si", 0.8206, 0.7024, 0.5953], ["Si", 0.0124, 0.9786, 0.7052], ["O", 0.1009, 0.0961, 0.5629], ["B", 0.2019, 0.3348, 0.6684], ["Si", 0.2477, 0.3601, 0.5326], ["O", 0.9367, 0.1315, 0.8631], ["O", 0.3567, 0.9963, 0.7284], ["O", 0.6053, 0.1596, 0.9877], ["Si", 0.209, 0.0703, 0.8316], ["O", 0.3078, 0.9334, 0.9358], ["O", 0.6349, 0.7507, 0.7611], ["O", 0.5888, 0.8885, 0.6484], ["Si", 0.6186, 0.1319, 0.5199], ["O", 0.4606, 0.6061, 0.7549], ["O", 0.3694, 0.5226, 0.6274], ["O", 0.1802, 0.9384, 0.5203], ["O", 0.4779, 0.1629, 0.7622], ["O", 0.3249, 0.3054, 0.493], ["O", 0.9972, 0.91, 0.7466], ["O", 0.3831, 0.3247, 0.805], ["Si", 0.5968, 0.7033, 0.4985], ["O", 0.2398, 0.6376, 0.9078], ["O", 0.8663, 0.3802, 0.5909], ["Si", 0.2471, 0.5589, 0.815], ["Si", 0.361, 0.6584, 0.8854], ["Si", 0.3317, 0.9792, 0.6309], ["O", 0.3813, 0.8695, 0.5372], ["O", 0.307, 0.2628, 0.5614], ["Si", 0.7224, 0.6599, 0.6732], ["Si", 0.9992, 0.9284, 0.7946], ["O", 0.6624, 0.8365, 0.8398], ["O", 0.2484, 0.7136, 0.5008], ["Si", 0.8425, 0.0404, 0.8474], ["O", 0.9959, 0.8065, 0.8177], ["B", 0.7592, 0.8295, 0.8627], ["O", 0.9578, 0.3712, 0.8539], ["O", 0.3068, 0.324, 0.6516], ["Si", 0.0236, 0.6809, 0.8355], ["Si", 0.5026, 0.2609, 0.7949], ["O", 0.5201, 0.229, 0.5247], ["Si", 0.0066, 0.1713, 0.5851], ["O", 0.8605, 0.3032, 0.9867], ["Si", 0.8561, 0.1115, 0.5157], ["O", 0.5923, 0.0882, 0.6418], ["Si", 0.0486, 0.5019, 0.6797], ["O", 0.3939, 0.4477, 0.7074], ["B", 0.0653, 0.4731, 0.5162], ["O", 0.4854, 0.4617, 0.5644], ["Si", 0.1389, 0.9652, 0.5661], ["O", 0.1352, 0.0359, 0.7054], ["O", 0.4542, 0.8155, 0.7286], ["O", 0.1695, 0.097, 0.4511], ["O", 0.5634, 0.5917, 0.9679], ["Si", 0.5679, 0.8655, 0.7506], ["Si", 0.711, 0.4154, 0.7668], ["O", 0.5398, 0.9281, 0.7928], ["O", 0.2155, 0.8133, 0.7197], ["O", 0.0733, 0.6266, 0.6991], ["Si", 0.5879, 0.2328, 0.9462], ["Si", 0.8069, 0.3583, 0.947], ["O", 0.5725, 0.0408, 0.4883], ["B", 0.7832, 0.8253, 0.9676], ["Si", 0.9973, 0.4202, 0.5929], ["B", 0.5457, 0.9852, 0.6323], ["O", 0.3132, 0.0632, 0.8003], ["O", 0.0918, 0.1737, 0.9861], ["O", 0.2633, 0.5367, 0.7675], ["Si", 0.8742, 0.4689, 0.8348], ["Si", 0.3854, 0.212, 0.5252], ["O", 0.6954, 0.4179, 0.5399], ["O", 0.047, 0.8799, 0.5861], ["O", 0.1255, 0.3687, 0.5116], ["O", 0.1484, 0.6514, 0.8191], ["Si", 0.3995, 0.4232, 0.66], ["O", 0.8123, 0.4003, 0.7989], ["O", 0.6769, 0.4695, 0.6172], ["O", 0.3517, 0.0849, 0.5161], ["O", 0.4531, 0.5817, 0.909], ["O", 0.8227, 0.9234, 0.873], ["O", 0.1035, 0.6706, 0.9641], ["O", 0.153, 0.7499, 0.6434], ["O", 0.8951, 0.797, 0.9645], ["O", 0.0606, 0.2967, 0.5935], ["O", 0.3795, 0.665, 0.5663], ["O", 0.7817, 0.1838, 0.6351], ["O", 0.9743, 0.0994, 0.6249], ["B", 0.5564, 0.5974, 0.9263], ["O", 0.7264, 0.1114, 0.8445], ["O", 0.8408, 0.2804, 0.9091], ["O", 0.6576, 0.823, 0.5064], ["B", 0.605, 0.3816, 0.6243], ["O", 0.5346, 0.2097, 0.8382], ["O", 0.2056, 0.2094, 0.8401], ["B", 0.2024, 0.9502, 0.909], ["O", 0.5966, 0.1499, 0.9092], ["O", 0.9184, 0.0804, 0.699], ["O", 0.616, 0.617, 0.535], ["O", 0.3556, 0.3285, 0.8842], ["Si", 0.3761, 0.5338, 0.5794], ["O", 0.7065, 0.7435, 0.9828], ["O", 0.9337, 0.7251, 0.6217], ["O", 0.1428, 0.8443, 0.9086], ["O", 0.7143, 0.689, 0.6259], ["O", 0.8243, 0.5838, 0.5716], ["B", 0.8398, 0.4654, 0.7031], ["O", 0.8072, 0.9869, 0.5242], ["O", 0.7579, 0.7828, 0.6912], ["O", 0.2754, 0.1901, 0.7306], ["O", 0.2657, 0.2019, 0.9393], ["O", 0.9478, 0.1113, 0.4816], ["O", 0.2983, 0.6355, 0.6957], ["O", 0.232, 0.0015, 0.8721], ["Si", 0.3373, 0.3181, 0.9321], ["O", 0.4605, 0.8266, 0.959], ["O", 0.0304, 0.496, 0.5543]]}, "structure_after_r2scan": {"lattice_angstrom": [[11.782, 0.0, 0.0], [0.0, 11.782, 0.0], [0.0, 0.0, 33.32]], "sites_fractional": [["Ga", 0.0262, 0.0376, 0.439], ["In", 0.2355, 0.234, 0.4369], ["Ga", 0.9736, 0.4726, 0.4436], ["In", 0.2532, 0.7483, 0.4426], ["Ga", 0.4856, 0.9812, 0.4434], ["In", 0.7765, 0.258, 0.4408], ["Ga", 0.539, 0.5107, 0.4376], ["In", 0.7693, 0.7458, 0.433], ["As", 0.1117, 0.3755, 0.398], ["As", 0.3954, 0.1259, 0.3987], ["As", 0.1072, 0.8672, 0.4011], ["As", 0.3914, 0.6221, 0.3996], ["As", 0.6225, 0.3631, 0.3966], ["As", 0.8895, 0.1267, 0.3927], ["As", 0.614, 0.8713, 0.3987], ["As", 0.8983, 0.6145, 0.3944], ["Ga", 0.0025, 0.2535, 0.3513], ["In", 0.2484, 0.9967, 0.3573], ["Ga", 0.0029, 0.7498, 0.3526], ["In", 0.2515, 0.5008, 0.3548], ["Ga", 0.5008, 0.2486, 0.3525], ["In", 0.7469, 0.999, 0.3535], ["Ga", 0.4992, 0.7486, 0.3532], ["In", 0.7504, 0.4978, 0.3532], ["As", 0.1151, 0.125, 0.3094], ["As", 0.385, 0.375, 0.3094], ["As", 0.1151, 0.625, 0.3094], ["As", 0.385, 0.875, 0.3094], ["As", 0.6151, 0.125, 0.3094], ["As", 0.885, 0.375, 0.3094], ["As", 0.6151, 0.625, 0.3094], ["As", 0.885, 0.875, 0.3094], ["Ga", 0.0, 0.0, 0.2652], ["In", 0.25, 0.25, 0.2652], ["Ga", 0.0, 0.5, 0.2652], ["In", 0.25, 0.75, 0.2652], ["Ga", 0.5, 0.0, 0.2652], ["In", 0.75, 0.25, 0.2652], ["Ga", 0.5, 0.5, 0.2652], ["In", 0.75, 0.75, 0.2652], ["As", 0.1151, 0.375, 0.221], ["As", 0.385, 0.125, 0.221], ["As", 0.1151, 0.875, 0.221], ["As", 0.385, 0.625, 0.221], ["As", 0.6151, 0.375, 0.221], ["As", 0.885, 0.125, 0.221], ["As", 0.6151, 0.875, 0.221], ["As", 0.885, 0.625, 0.221], ["Ga", 0.0, 0.25, 0.1768], ["In", 0.25, 0.0, 0.1768], ["Ga", 0.0, 0.75, 0.1768], ["In", 0.25, 0.5, 0.1768], ["Ga", 0.5, 0.25, 0.1768], ["In", 0.75, 0.0, 0.1768], ["Ga", 0.5, 0.75, 0.1768], ["In", 0.75, 0.5, 0.1768], ["As", 0.1151, 0.125, 0.1326], ["As", 0.385, 0.375, 0.1326], ["As", 0.1151, 0.625, 0.1326], ["As", 0.385, 0.875, 0.1326], ["As", 0.6151, 0.125, 0.1326], ["As", 0.885, 0.375, 0.1326], ["As", 0.6151, 0.625, 0.1326], ["As", 0.885, 0.875, 0.1326], ["Ga", 0.0017, 0.9959, 0.0897], ["In", 0.2387, 0.2611, 0.0873], ["Ga", 0.9977, 0.5023, 0.09], ["In", 0.2546, 0.7467, 0.0861], ["Ga", 0.493, 0.0011, 0.0899], ["In", 0.7393, 0.263, 0.0892], ["Ga", 0.4904, 0.5074, 0.0864], ["In", 0.7466, 0.7563, 0.0886], ["As", 0.1099, 0.3957, 0.0423], ["As", 0.3663, 0.1165, 0.0445], ["As", 0.116, 0.8745, 0.0419], ["As", 0.3895, 0.6373, 0.0364], ["As", 0.6212, 0.4027, 0.0427], ["As", 0.8752, 0.1201, 0.0532], ["As", 0.6071, 0.8811, 0.0461], ["As", 0.8839, 0.6265, 0.0464], ["Ga", 0.977, 0.2574, 0.0143], ["In", 0.2479, 0.9884, 0.9921], ["Ga", 0.0001, 0.7429, 0.0006], ["In", 0.2308, 0.5335, 0.9919], ["Ga", 0.5051, 0.2479, 0.02], ["In", 0.727, 0.03, 0.006], ["Ga", 0.5587, 0.7509, 0.9893], ["In", 0.7461, 0.5647, 0.9893], ["O", 0.0397, 0.5246, 0.4895], ["O", 0.0962, 0.9885, 0.8093], ["O", 0.9443, 0.5552, 0.8197], ["O", 0.6069, 0.5995, 0.6971], ["Si", 0.6535, 0.1381, 0.6108], ["Si", 0.3512, 0.539, 0.7331], ["Si", 0.3476, 0.0848, 0.7579], ["O", 0.8777, 0.9771, 0.8048], ["O", 0.1315, 0.2178, 0.6736], ["O", 0.7829, 0.9463, 0.6502], ["O", 0.3865, 0.778, 0.8902], ["O", 0.0275, 0.4632, 0.6364], ["B", 0.5744, 0.9019, 0.8304], ["O", 0.4568, 0.2788, 0.9533], ["O", 0.7538, 0.9384, 0.956], ["O", 0.8095, 0.7747, 0.5634], ["O", 0.2067, 0.42, 0.8359], ["Si", 0.3598, 0.7137, 0.5258], ["Si", 0.5909, 0.6129, 0.7457], ["Si", 0.5942, 0.1005, 0.8624], ["Si", 0.9493, 0.2364, 0.8828], ["O", 0.5249, 0.36, 0.6566], ["O", 0.9968, 0.865, 0.6671], ["Si", 0.3355, 0.8511, 0.7117], ["O", 0.7518, 0.3811, 0.7218], ["B", 0.7347, 0.5968, 0.8783], ["Si", 0.6931, 0.8768, 0.6774], ["O", 0.166, 0.4089, 0.6915], ["O", 0.527, 0.4371, 0.4858], ["O", 0.5936, 0.3227, 0.776], ["O", 0.891, 0.1583, 0.5542], ["Si", 0.2766, 0.3023, 0.8407], ["Si", 0.1806, 0.684, 0.6907], ["Si", 0.1277, 0.1536, 0.9418], ["O", 0.8171, 0.5431, 0.6834], ["O", 0.3487, 0.9057, 0.4623], ["O", 0.8619, 0.3874, 0.4636], ["Si", 0.857, 0.0618, 0.6524], ["O", 0.2672, 0.4567, 0.5561], ["Si", 0.1193, 0.7011, 0.9164], ["O", 0.2964, 0.0725, 0.6566], ["O", 0.5352, 0.9775, 0.8586], ["Si", 0.7619, 0.435, 0.5809], ["Si", 0.5789, 0.4592, 0.5294], ["O", 0.6698, 0.5292, 0.7713], ["O", 0.1355, 0.0146, 0.9385], ["O", 0.2351, 0.9388, 0.5974], ["O", 0.0685, 0.2268, 0.9071], ["B", 0.3939, 0.8393, 0.9256], ["O", 0.6019, 0.2606, 0.6029], ["O", 0.3368, 0.8564, 0.6635], ["O", 0.775, 0.4958, 0.864], ["Si", 0.3097, 0.9341, 0.5087], ["O", 0.7856, 0.7, 0.8706], ["O", 0.4452, 0.961, 0.6084], ["O", 0.8288, 0.4841, 0.944], ["Si", 0.0325, 0.7847, 0.6296], ["O", 0.6463, 0.0779, 0.5665], ["O", 0.6653, 0.3347, 0.9426], ["O", 0.3526, 0.5934, 0.8415], ["O", 0.6383, 0.5956, 0.9005], ["O", 0.273, 0.4111, 0.9519], ["Si", 0.7876, 0.8312, 0.5203], ["Si", 0.2073, 0.1139, 0.6907], ["O", 0.8612, 0.7911, 0.4826], ["O", 0.0222, 0.6589, 0.8851], ["O", 0.6414, 0.6287, 0.4564], ["O", 0.4617, 0.69, 0.4934], ["O", 0.7317, 0.1594, 0.4996], ["O", 0.6403, 0.9275, 0.7193], ["O", 0.9462, 0.4132, 0.7085], ["Si", 0.8194, 0.6744, 0.5953], ["Si", 0.0048, 0.9534, 0.7042], ["O", 0.0895, 0.0679, 0.5609], ["B", 0.1987, 0.3121, 0.6725], ["Si", 0.2418, 0.3387, 0.5341], ["O", 0.9292, 0.1087, 0.8656], ["O", 0.3498, 0.975, 0.7301], ["O", 0.6056, 0.1583, 0.9869], ["Si", 0.2008, 0.053, 0.8316], ["O", 0.3079, 0.9174, 0.9349], ["O", 0.6338, 0.735, 0.7611], ["O", 0.5837, 0.8604, 0.6474], ["Si", 0.6113, 0.1096, 0.5201], ["O", 0.4603, 0.5893, 0.756], ["O", 0.3705, 0.4993, 0.6282], ["O", 0.1772, 0.912, 0.5206], ["O", 0.4689, 0.1472, 0.7622], ["O", 0.3189, 0.287, 0.4943], ["O", 0.9906, 0.8897, 0.7466], ["O", 0.3736, 0.3071, 0.8055], ["Si", 0.5963, 0.6808, 0.4993], ["O", 0.2341, 0.6264, 0.9084], ["O", 0.8648, 0.3558, 0.5951], ["Si", 0.244, 0.5412, 0.8167], ["Si", 0.3566, 0.6432, 0.8869], ["Si", 0.3257, 0.9587, 0.6316], ["O", 0.3779, 0.8467, 0.5374], ["O", 0.3004, 0.2396, 0.5623], ["Si", 0.7211, 0.637, 0.6733], ["Si", 0.9927, 0.9069, 0.7947], ["O", 0.6496, 0.8192, 0.841], ["O", 0.2472, 0.69, 0.5004], ["Si", 0.8363, 0.0189, 0.8484], ["O", 0.9882, 0.7838, 0.8167], ["B", 0.7488, 0.8079, 0.8622], ["O", 0.9519, 0.3456, 0.8532], ["O", 0.3022, 0.3053, 0.6545], ["Si", 0.0202, 0.661, 0.8361], ["Si", 0.4939, 0.2463, 0.7946], ["O", 0.5134, 0.2077, 0.5245], ["Si", 0.9996, 0.1467, 0.5837], ["O", 0.8465, 0.3062, 0.9904], ["Si", 0.8483, 0.088, 0.5156], ["O", 0.5848, 0.0602, 0.6421], ["Si", 0.0483, 0.4755, 0.6845], ["O", 0.3935, 0.4282, 0.7096], ["B", 0.0588, 0.4532, 0.5198], ["O", 0.4832, 0.4391, 0.5639], ["Si", 0.133, 0.9394, 0.566], ["O", 0.1282, 0.0096, 0.7027], ["O", 0.4525, 0.7974, 0.7283], ["O", 0.1629, 0.0879, 0.4528], ["O", 0.5726, 0.5925, 0.9684], ["Si", 0.5659, 0.8489, 0.75], ["Si", 0.7047, 0.3979, 0.7672], ["O", 0.5383, 0.9146, 0.7916], ["O", 0.213, 0.7896, 0.7213], ["O", 0.0724, 0.6028, 0.7016], ["Si", 0.584, 0.2264, 0.9445], ["Si", 0.8036, 0.3507, 0.9474], ["O", 0.5648, 0.0175, 0.4891], ["B", 0.7953, 0.8338, 0.9649], ["Si", 0.9969, 0.3931, 0.5963], ["B", 0.5389, 0.9574, 0.632], ["O", 0.3084, 0.0433, 0.8017], ["O", 0.0732, 0.1684, 0.9851], ["O", 0.2627, 0.521, 0.7692], ["Si", 0.8717, 0.4455, 0.8342], ["Si", 0.3786, 0.1907, 0.5256], ["O", 0.6932, 0.3898, 0.5417], ["O", 0.0454, 0.8506, 0.5865], ["O", 0.1194, 0.3497, 0.5134], ["O", 0.1476, 0.6363, 0.8208], ["Si", 0.3975, 0.4024, 0.6621], ["O", 0.8074, 0.3787, 0.7983], ["O", 0.6735, 0.4413, 0.6188], ["O", 0.3454, 0.0634, 0.5168], ["O", 0.4448, 0.5726, 0.9144], ["O", 0.8145, 0.9001, 0.8727], ["O", 0.1006, 0.6651, 0.9647], ["O", 0.1499, 0.7242, 0.6449], ["O", 0.9086, 0.8112, 0.965], ["O", 0.0581, 0.2689, 0.5935], ["O", 0.3769, 0.642, 0.5667], ["O", 0.7724, 0.1589, 0.6351], ["O", 0.9659, 0.0745, 0.6232], ["B", 0.5538, 0.5859, 0.9273], ["O", 0.7207, 0.0904, 0.8447], ["O", 0.8487, 0.2631, 0.9137], ["O", 0.6551, 0.8007, 0.5084], ["B", 0.5995, 0.3555, 0.6261], ["O", 0.5335, 0.1981, 0.8374], ["O", 0.1921, 0.1927, 0.8366], ["B", 0.1981, 0.9372, 0.91], ["O", 0.5911, 0.1381, 0.9088], ["O", 0.9102, 0.0541, 0.6974], ["O", 0.6183, 0.5918, 0.5348], ["O", 0.3404, 0.3036, 0.8843], ["Si", 0.3752, 0.5109, 0.5801], ["O", 0.7192, 0.7464, 0.9756], ["O", 0.9331, 0.6936, 0.6218], ["O", 0.1381, 0.8329, 0.9075], ["O", 0.7124, 0.6634, 0.6258], ["O", 0.821, 0.5553, 0.5722], ["B", 0.8355, 0.4452, 0.7047], ["O", 0.8014, 0.9652, 0.5281], ["O", 0.7561, 0.7609, 0.6906], ["O", 0.2634, 0.1656, 0.7318], ["O", 0.2617, 0.1872, 0.9445], ["O", 0.937, 0.0817, 0.4808], ["O", 0.2976, 0.6134, 0.6965], ["O", 0.2247, 0.9939, 0.8737], ["Si", 0.3295, 0.3031, 0.9327], ["O", 0.4762, 0.8266, 0.9527], ["O", 0.0293, 0.4731, 0.5588]]}, "definitions": "The barrier for holes is the channel's valence edge less the insulator's, and that for electrons is the insulator's conduction edge less the channel's. By our own rule, the glass's valence edge passes over one filled level for every 20 anions, which in oxides usually puts it 0.2 to 0.7 eV under the highest, and with nitrogen can put it further. Its conduction edge passes over up to as many empty levels that are spread over fewer than ten atoms.", "run_times": ["r²SCAN and HSE06 on the channel's crystal in our DFT code (8 atoms): 279 s on 16 vCPUs (AMD EPYC).", "melt, quench and vibrations of the glass with PET-MAD, 6 runs (116 atoms): 1,017 to 2,958 s each on 4 vCPUs (AMD EPYC, Intel Xeon).", "r²SCAN relaxation of the glass in our DFT code, 6 runs (116 atoms): 87 to 425 s each on 16 vCPUs (AMD EPYC, Intel Xeon).", "levels of the glass in our DFT code, once with HSE06 and twice with dielectric-dependent PBE0, 6 runs (116 atoms): 215 to 599 s each on 16 vCPUs (AMD EPYC, Intel Xeon).", "melt and quench of the insulator on the channel with PET-MAD, 10 runs (274 atoms): 664 to 2,406 s each on 16 vCPUs (AMD EPYC, Intel Xeon).", "r²SCAN relaxation of the stack in our DFT code, 10 runs (274 atoms): 222 to 612 s each on 16 vCPUs (AMD EPYC, Intel Xeon)."]}